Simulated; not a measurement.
{"series": "Guests put into the same voids of amorphous TiB₂, in which only the guest changes", "guest": "Bi", "host": "amorphous TiB₂", "what": "One extra Bi atom, put in turn into each cell's roomiest void and the roomiest that lies 4.5 Å or more from that, and the lowest way that was found out of the place in which it comes to rest. That can be the site of a host atom, which it has pushed away. These are single hops, often uphill or with neighbours moving too, and not a path across the film.", "method": "Plane-wave PAW DFT in our DFT code, in neutral cells at the host's own lattice, with a Gaussian smearing of 0.1 eV and no vibrational terms. r²SCAN relaxed the atoms to about 0.025 eV/Å, and ran climbing-image elastic bands to 0.06, at the one k-point (¼, ¼, ¼) and without the program's default test that a top has only one unstable direction. Its energies are single points with a search for lower electronic states, on a shifted 2×2×2 mesh, with a smooth cutoff centred on 510 eV, and are extrapolated to no smearing. PBEsol and RPBE have the same structures, scaled to the host's volume in that functional, with no relaxation or search of their own, so a very low barrier can come out negative. They start from r²SCAN's state, or for a foreign guest from V to Ni afresh, with a moment on it.", "search": "The learned potential PET-MAD-S 1.6 let the guest fall, up to six times, to any lower state that it found within 2 Å or behind a barrier under 0.3 eV. It then pulled it in up to 16 directions until it rested in a well 2 Å or more away, and relaxed up to six of those paths. r²SCAN ran up to four of the lowest. From r²SCAN's start, another learned potential then made bands to up to 32 points around the guest, and r²SCAN ran up to three of the lowest. Where r²SCAN met a lower start, both searches proposed again from there, for up to six rounds in all. r²SCAN's lowest band from the last start that moves the guest 1.8 Å or more is given, with any that ends in a well preferred.", "definitions": "The solution energy is the cell's with the guest, less the host's and that of an atom of the guest's element. Where the host relaxed to a lower state once the guest was taken out, that state is the reference (host_settled_by_eV). The barrier is the path's top over its start, and the top over the element is the sum of those two. Any settling of the glass along the path counts in its top and end. Where the guest's resting place includes the chief moves of a still lower state, which the same cell reached once a guest was taken out in another run, that one is the reference (host_settled_in_another_run_by_eV). An element's reference is its crystal, relaxed in each functional: rhombohedral Bi. A rate is (kT/h) exp(−barrier/kT), with that prefactor assumed, for a guest that is already at the start. It ignores the hop back, and so is no rate of diffusion. Neighbours lie within 0.45 Å of the sum of the two covalent radii. Charges and volumes are Bader's, and are null where the program warned of unstable basins at or beside the guest, and for Be, whose charges proved erratic. Moments are Hirshfeld's, and in a host that is otherwise no magnet a small one on the cell alone may be an artefact. atoms_near lists those within 3.6 Å of the guest, by their x, y and z from it in Å. band is at the one k-point, and gives each image's distance of the guest from its start in Å, and its energy in eV. Of the other bands, an unfinished one was usually stopped as too high, so its top is no saddle, and one to no well ends under 0.05 eV below its top. band's_warnings are the program's own codes. estimated_change_at_a_relaxed_volume_eV comes from the pressures and the bulk modulus, and isn't included in any value.", "lab_check": "This missed its check. It rests on three loose measurements of Cu's activation energy, with a mark of 25% on average. The last probably includes the energy of solution, and our mean top over the element is 58% under it. We found no value that we could use for amorphous Ta–N, Ta–Si–N, Ti–Si–N, W–N or a carbide. In 32 scored cases in metallic glasses the same barrier was on average 53% off, and too low in all. So these single hops' barriers and rates shouldn't be taken for those of long-range diffusion. No solution energy was checked.", "known_errors": "Sites differ, so in nitrides and carbides a case's mean solution energy has a standard error of about 0.24 eV (34% of its typical size), and its mean barrier one of 0.23 eV (18%). In other hosts those are 0.16 eV (26%) and 0.18 eV (16%). A missed path leaves a barrier too high, and a missed site leaves a solution energy too high and usually its barrier too low. A settling of the glass that no run exposed counts as binding, and leaves a solution energy too low. The later rounds of the search lowered the first round's top by over 0.1 eV in 161 of 791 voids. In 5% of hops the motion across the top is chiefly the host's, so the barrier of the guest's own step may differ. In 15 cases, a search twice as hard from another seed moved 90 solution energies by a mean of 0.24 eV (31% of their mean size): 22 down and 14 up by over 0.1 eV, and at worst by 2.0. It moved 88 barriers by a mean of 0.29 eV (22% of their mean size): 22 down and 24 up by over 0.1 eV, and at worst by 2.5. It moved those 15 cases' mean barriers by a mean of 0.16 eV (12% of their mean size). Going from the one k-point to the mesh moved 1309 barriers of voids and vacancies by a mean of 0.05 eV (5% of their mean size), and a 3×3×3 mesh then moved 16 voids' barriers by a mean of 0.02 eV (1% of their mean size). VASP's r²SCAN, on the same structures, differed from 23 barriers by a mean of 0.005 eV (0.5% of their mean size). The test of a top's order left 13 voids' barriers unchanged, 12 of them in metallic glasses. Three more, in trial cells of nitrides, gave no comparison, as the repeat found a lower start. No larger cell was tried.", "the_host": {"cells": "3 periodic cells with no surface, chosen from four or five for a low energy and no strong Bragg peak, though so small a cell can be partly ordered or demixed. Learned potentials quenched them from the melt (NEP89, under 1 GPa, at about 100 and 500 K/ps). The learned PET-MAD-S 1.6 annealed each briefly and kept whichever of 450 or more local disturbances, swaps of unlike atoms among them, lowered it, and r²SCAN relaxed it to about zero stress. Such a glass can still settle further, and a deposited film can be more porous, less pure or crystalline.", "atoms_in_a_cell": {"B": 80, "Ti": 40}, "in_r²SCAN_without_spin": {"density_g_cm3": 4.17, "one_cell's_rough_bulk_modulus_GPa": 210, "states_at_the_Fermi_level_per_eV_and_atom": 0.28, "mean_Bader_charges_e": {"B": -0.72, "Ti": 1.43}}}, "over_the_voids": {"barrier_eV": {"count": 6, "mean": {"r²SCAN": 4.77, "PBEsol": 4.89, "RPBE": 4.59}, "r²SCAN's_range": [2.41, 6.6], "r²SCAN's_standard_error": 0.79, "methods'_agreement_beyond_0.05_eV": {"on_each_member's_sign": {"agree": 6, "disagree": 0}, "on_each_pair's_order": {"agree": 14, "disagree": 0, "too_close_to_tell": 1}}}}, "voids": [{"cell": 1, "doubts": ["Some of these results are doubtful; see the notes after them."], "solution_energy_eV": {"r²SCAN": 1.5, "PBEsol": 0.92, "RPBE": 1.42}, "barrier_eV": {"r²SCAN": 6.6, "PBEsol": 6.8, "RPBE": 6.46}, "top_over_the_element_eV": {"r²SCAN": 8.09, "PBEsol": 7.72, "RPBE": 7.88}, "end_over_start_eV": {"r²SCAN": 1.27, "PBEsol": 0.99, "RPBE": 1.03}, "log10_of_the_hop's_rate_per_s": {"100 °C": {"r²SCAN": -76.2, "PBEsol": -79.0, "RPBE": -74.3, "spread": 4.7}, "400 °C": {"r²SCAN": -36.2, "PBEsol": -37.8, "RPBE": -35.2, "spread": 2.6}}, "host_settled_by_eV": {"r²SCAN": 2.18}, "in_r²SCAN": {"start's_distance_from_the_void_Å": 3.1, "at_the_start": {"neighbours": {"B": {"count": 6, "shortest_Å": 2.4, "mean_Å": 2.55}, "Ti": {"count": 4, "shortest_Å": 2.76, "mean_Å": 2.89}}, "charge_e": 0.32, "volume_Å³": 20.4, "moment_μB": 0.0}, "host_atoms_displaced_over_1_Å_at_the_start": {"B": 8, "Ti": 2}, "rise_in_the_cell's_pressure_on_insertion_GPa": 2.99, "estimated_change_at_a_relaxed_volume_eV": {"solution_energy": -0.2, "barrier": -0.47}, "at_the_top": {"neighbours": {"B": {"count": 4, "shortest_Å": 2.28, "mean_Å": 2.48}, "Ti": {"count": 3, "shortest_Å": 2.43, "mean_Å": 2.63}}, "charge_e": 0.15, "volume_Å³": 21.4, "moment_μB": 0.0, "atoms_near": "B 2.05 -0.74 0.66; B -1.21 -0.68 1.99; Ti -1.60 -0.27 -1.80; B -2.41 0.63 -0.07; Ti 0.46 0.80 2.40; B -0.59 -2.31 1.36; Ti 2.17 1.88 -0.34; B 2.32 -1.51 -0.88; B 0.76 -0.02 -2.86; B 1.67 -1.25 2.24; B -2.66 0.32 1.55; B 0.83 2.79 1.12; B 1.34 -1.59 -2.37; B 1.42 1.61 -2.56; B 0.98 -2.76 1.87; B 3.47 -0.26 -0.13; Ti -1.60 2.65 1.73"}, "moving_most_across_the_top": "Ti, 2.4 Å from the guest", "at_the_end": {"neighbours": {"B": {"count": 3, "shortest_Å": 2.6, "mean_Å": 2.65}, "Ti": {"count": 9, "shortest_Å": 2.83, "mean_Å": 3.12}}, "charge_e": 0.25, "volume_Å³": 21.0, "moment_μB": 0.0}, "jump_Å": 2.31, "neighbours_left_behind": 7, "other_atoms_that_moved_over_1_Å": ["Ti 3.4", "B 2.4", "B 1.2"], "band": [[0.0, 0.0], [0.1, 1.03], [0.5, 5.41], [1.0, 6.66], [1.6, 4.2], [1.9, 1.35], [2.3, 0.67], [2.4, 0.87], [2.4, 1.75], [2.4, 1.86], [2.3, 1.28]], "band's_warnings": ["neb_end_point"], "moved_with_spin": false, "rise_in_the_cell's_pressure_from_start_to_top_GPa": 2.88}, "notes_on_the_results": {"doubts": ["The host settled by 2.2 eV around this guest, so its cell is no longer quite the one that other guests met."]}}, {"cell": 1, "barrier_eV": {"r²SCAN": 6.43, "PBEsol": 6.33, "RPBE": 6.14}, "end_over_start_eV": {"r²SCAN": -0.13, "PBEsol": -0.35, "RPBE": -0.21}, "log10_of_the_hop's_rate_per_s": {"100 °C": {"r²SCAN": -73.9, "PBEsol": -72.6, "RPBE": -70.0, "spread": 3.9}, "400 °C": {"r²SCAN": -35.0, "PBEsol": -34.3, "RPBE": -32.8, "spread": 2.2}}, "in_r²SCAN": {"start's_distance_from_the_void_Å": 0.9, "at_the_start": {"neighbours": {"B": {"count": 2, "shortest_Å": 2.3, "mean_Å": 2.37}, "Ti": {"count": 8, "shortest_Å": 2.75, "mean_Å": 3.11}}, "charge_e": -0.08, "volume_Å³": 23.4, "moment_μB": 0.0, "atoms_near": "B 1.78 1.02 -1.02; B 0.62 -2.36 0.05; Ti -0.92 0.49 -2.54; Ti 1.89 1.40 1.54; B -0.94 -2.50 1.10; Ti -0.70 -2.26 -1.68; Ti 1.24 -1.69 2.04; B -1.82 1.11 2.00; B -0.23 0.76 2.87; B -2.45 -1.61 0.68; B -2.85 0.20 1.04; Ti -0.01 3.01 -1.03; B 1.23 1.60 -2.61; Ti -1.67 -0.95 2.73; Ti 2.34 -0.56 -2.54; Ti -2.66 2.28 0.02; B 0.39 3.29 1.34; B 2.65 2.37 -0.46"}, "host_atoms_displaced_over_1_Å_at_the_start": {"B": 12, "Ti": 1}, "estimated_change_at_a_relaxed_volume_eV": {"barrier": -0.6}, "at_the_top": {"neighbours": {"B": {"count": 3, "shortest_Å": 2.19, "mean_Å": 2.37}, "Ti": {"count": 6, "shortest_Å": 2.4, "mean_Å": 2.85}}, "charge_e": -0.18, "volume_Å³": 22.0, "moment_μB": 0.0, "cell's_moment_μB": 0.4, "atoms_near": "B -1.80 0.93 -0.84; B -2.18 -0.51 -0.07; Ti 1.63 0.59 1.66; Ti 0.65 -2.32 -0.93; Ti 1.36 0.50 -2.23; Ti -1.43 0.09 2.26; B -0.63 -0.97 -2.43; B 2.62 -0.75 -0.62; B -1.77 -2.01 -1.21; B -1.09 0.75 -2.69; B 1.37 2.87 0.30; Ti -0.51 2.85 -1.58; B -2.35 2.41 -0.36; B 1.73 2.63 -1.42; B 3.04 -1.29 1.07; Ti -0.86 3.16 1.24; B -3.30 -0.68 1.11; B 0.87 -1.66 -3.03; B -0.26 2.00 2.96"}, "moving_most_across_the_top": "the guest", "at_the_end": {"neighbours": {"B": {"count": 2, "shortest_Å": 2.51, "mean_Å": 2.64}, "Ti": {"count": 7, "shortest_Å": 2.73, "mean_Å": 3.06}}, "charge_e": -0.02, "volume_Å³": 22.7, "moment_μB": 0.0}, "jump_Å": 3.16, "neighbours_left_behind": 7, "other_atoms_that_moved_over_1_Å": ["Ti 3.3"], "band": [[0.0, 0.0], [0.0, 0.29], [0.1, 0.29], [0.1, 0.35], [1.0, 2.37], [2.2, 4.93], [3.3, 6.37], [3.8, 5.09], [3.8, 3.25], [3.5, 1.25], [3.2, -0.07]], "moved_with_spin": false, "rise_in_the_cell's_pressure_from_start_to_top_GPa": 2.77}}, {"cell": 2, "solution_energy_eV": {"r²SCAN": 2.61, "PBEsol": 1.92, "RPBE": 2.48}, "barrier_eV": {"r²SCAN": 2.41, "PBEsol": 2.72, "RPBE": 2.27}, "top_over_the_element_eV": {"r²SCAN": 5.02, "PBEsol": 4.64, "RPBE": 4.75}, "end_over_start_eV": {"r²SCAN": 1.51, "PBEsol": 1.75, "RPBE": 1.41}, "log10_of_the_hop's_rate_per_s": {"100 °C": {"r²SCAN": -19.7, "PBEsol": -23.9, "RPBE": -17.7, "spread": 6.2}, "400 °C": {"r²SCAN": -4.9, "PBEsol": -7.2, "RPBE": -3.8, "spread": 3.4}}, "in_r²SCAN": {"start's_distance_from_the_void_Å": 0.6, "at_the_start": {"neighbours": {"B": {"count": 2, "shortest_Å": 2.28, "mean_Å": 2.35}, "Ti": {"count": 5, "shortest_Å": 2.68, "mean_Å": 2.83}}, "charge_e": -0.1, "volume_Å³": 22.4, "moment_μB": 0.0, "atoms_near": "B 2.00 0.50 0.98; B 0.63 -0.48 -2.28; Ti -1.65 -1.20 -1.75; Ti -2.32 1.37 0.10; Ti 0.69 -1.97 1.73; B 1.34 1.88 1.67; B -0.21 -0.28 2.91; B 2.91 0.24 -0.41; B -0.88 -2.88 -0.13; Ti 1.74 -2.20 -1.11; Ti 1.86 2.34 -0.62; B -1.82 1.19 -2.21; B 0.19 3.03 1.04; B -0.77 0.17 -3.21; B -1.18 2.67 -1.67; B -1.79 0.50 2.88; B -0.14 3.53 -0.58; B -3.56 -0.33 -0.39"}, "host_atoms_displaced_over_1_Å_at_the_start": {"B": 4}, "rise_in_the_cell's_pressure_on_insertion_GPa": 3.14, "estimated_change_at_a_relaxed_volume_eV": {"solution_energy": -0.16, "barrier": -0.22}, "at_the_top": {"neighbours": {"B": {"count": 1, "shortest_Å": 2.32, "mean_Å": 2.32}, "Ti": {"count": 8, "shortest_Å": 2.69, "mean_Å": 2.97}}, "charge_e": -0.27, "volume_Å³": 23.8, "moment_μB": 0.0, "atoms_near": "B 1.46 -1.37 1.18; Ti 1.76 -1.86 -0.84; Ti -1.18 1.55 -1.87; Ti 0.71 2.26 1.41; B -1.91 0.70 1.96; B -1.62 2.25 0.80; Ti -0.38 -2.53 1.36; B 2.30 1.82 -0.17; B -2.05 -0.97 1.98; Ti 0.45 -0.08 2.99; Ti -3.09 0.08 0.08; Ti -1.77 -2.17 -1.35; B 2.90 0.53 -0.98; B -2.56 -2.02 0.75; B -2.43 -0.29 -2.29; B 1.20 3.07 -0.76; B 0.03 -3.45 -0.60; Ti 3.16 -0.06 1.53; B -1.09 1.87 2.78"}, "moving_most_across_the_top": "B, 2.3 Å from the guest", "at_the_end": {"neighbours": {"Ti": {"count": 8, "shortest_Å": 2.65, "mean_Å": 2.95}}, "charge_e": -0.54, "volume_Å³": 25.4, "moment_μB": 0.0}, "jump_Å": 2.13, "neighbours_left_behind": 5, "other_atoms_that_moved_over_1_Å": ["B 2.4", "B 1.6", "B 1.5", "B 1.1"], "band": [[0.0, 0.0], [0.5, 0.46], [0.9, 1.26], [1.3, 1.7], [1.5, 1.85], [1.6, 1.9], [1.6, 1.85], [1.9, 2.1], [2.2, 2.35], [2.2, 1.75], [2.1, 1.36]], "moved_with_spin": false, "rise_in_the_cell's_pressure_from_start_to_top_GPa": 1.71}}, {"cell": 2, "doubts": ["Some of these results are doubtful; see the notes after them."], "solution_energy_eV": {"r²SCAN": 2.36, "PBEsol": 1.76, "RPBE": 2.23}, "barrier_eV": {"PBEsol": 2.76, "RPBE": 2.48}, "top_over_the_element_eV": {"r²SCAN": 4.94, "PBEsol": 4.52, "RPBE": 4.71}, "end_over_start_eV": {"PBEsol": 0.65, "RPBE": 0.63}, "log10_of_the_hop's_rate_per_s": {"100 °C": {"r²SCAN": -21.9, "PBEsol": -24.3, "RPBE": -20.6, "spread": 3.7}, "400 °C": {"r²SCAN": -6.1, "PBEsol": -7.5, "RPBE": -5.4, "spread": 2.1}}, "host_settled_by_eV": {"r²SCAN": 0.67}, "in_r²SCAN": {"start's_distance_from_the_void_Å": 2.6, "at_the_start": {"neighbours": {"B": {"count": 5, "shortest_Å": 2.26, "mean_Å": 2.57}, "Ti": {"count": 6, "shortest_Å": 2.64, "mean_Å": 3.1}}, "charge_e": 0.38, "volume_Å³": 20.2, "moment_μB": 0.0}, "host_atoms_displaced_over_1_Å_at_the_start": {"B": 3}, "rise_in_the_cell's_pressure_on_insertion_GPa": 3.33, "estimated_change_at_a_relaxed_volume_eV": {"solution_energy": -0.28, "barrier": -0.26}, "at_the_top": {"neighbours": {"B": {"count": 6, "shortest_Å": 2.32, "mean_Å": 2.6}, "Ti": {"count": 4, "shortest_Å": 2.57, "mean_Å": 2.88}}, "charge_e": 0.35, "volume_Å³": 21.6, "moment_μB": 0.0, "atoms_near": "B -1.94 0.47 -1.19; B -0.60 0.46 -2.29; Ti 2.10 0.42 1.42; B 2.42 -1.13 -0.34; B -0.72 -2.28 1.24; B -1.16 1.98 1.48; B 2.17 -0.13 -1.68; Ti -2.60 -0.74 0.55; B -2.14 1.79 0.09; B 0.71 -0.69 -2.72; Ti 0.96 -2.91 -0.13; Ti 1.07 2.19 -1.98; B 0.33 2.05 2.38; B -1.36 -3.14 -0.01; B 0.66 -2.75 2.13; B -2.86 1.18 1.73; Ti -0.48 3.53 -0.07"}, "moving_most_across_the_top": "Ti, 2.6 Å from the guest", "at_the_end": {"neighbours": {"B": {"count": 9, "shortest_Å": 2.48, "mean_Å": 2.59}, "Ti": {"count": 4, "shortest_Å": 2.66, "mean_Å": 2.82}}, "charge_e": 0.54, "volume_Å³": 17.3, "moment_μB": 0.0}, "jump_Å": 2.45, "neighbours_left_behind": 8, "other_atoms_that_moved_over_1_Å": ["Ti 2.8"], "band": [[0.0, 0.0], [0.2, 0.55], [0.5, 0.47], [0.9, 1.32], [1.3, 2.46], [1.5, 2.0], [1.8, 1.63], [1.9, 0.96], [2.2, 1.02], [2.3, 1.18], [2.5, 0.8]], "other_bands'_tops_eV": ["2.66", "2.64 (unfinished)", "6.80 (unfinished)"], "moved_with_spin": false, "rise_in_the_cell's_pressure_from_start_to_top_GPa": 1.56}, "notes_on_the_results": {"doubts": ["The host settled by 0.7 eV around this guest, so its cell is no longer quite the one that other guests met."]}}, {"cell": 3, "solution_energy_eV": {"r²SCAN": 3.17, "PBEsol": 3.17, "RPBE": 3.06}, "barrier_eV": {"r²SCAN": 6.17, "PBEsol": 6.09, "RPBE": 5.84}, "top_over_the_element_eV": {"r²SCAN": 9.35, "PBEsol": 9.26, "RPBE": 8.91}, "end_over_start_eV": {"r²SCAN": 5.99, "PBEsol": 5.95, "RPBE": 5.7}, "log10_of_the_hop's_rate_per_s": {"100 °C": {"r²SCAN": -70.5, "PBEsol": -69.4, "RPBE": -66.0, "spread": 4.5}, "400 °C": {"r²SCAN": -33.1, "PBEsol": -32.4, "RPBE": -30.6, "spread": 2.5}}, "in_r²SCAN": {"start's_distance_from_the_void_Å": 1.7, "at_the_start": {"neighbours": {"B": {"count": 2, "shortest_Å": 2.44, "mean_Å": 2.47}, "Ti": {"count": 7, "shortest_Å": 2.67, "mean_Å": 2.99}}, "charge_e": -0.27, "volume_Å³": 24.2, "moment_μB": 0.0, "atoms_near": "B 1.22 -1.72 1.24; B -0.14 1.56 -1.93; Ti 1.92 0.75 1.69; Ti -1.63 -0.99 -2.03; Ti 1.76 2.14 -1.06; B 0.51 -2.19 -1.95; Ti -0.31 -2.96 0.15; Ti -2.71 -0.05 1.28; B -1.49 -1.69 2.01; Ti 1.46 -0.18 -2.66; B -0.41 2.96 -1.05; B -3.04 0.28 -1.01; B 0.14 -2.21 2.37; B -2.39 -2.21 0.64; B 2.78 -1.51 1.26; B 0.68 2.70 2.12; Ti -1.63 2.94 1.03; B -0.69 2.07 2.84; B -0.61 1.11 -3.36"}, "host_atoms_displaced_over_1_Å_at_the_start": {"B": 7, "Ti": 1}, "rise_in_the_cell's_pressure_on_insertion_GPa": 6.32, "estimated_change_at_a_relaxed_volume_eV": {"solution_energy": -0.66, "barrier": -0.61}, "at_the_top": {"neighbours": {"B": {"count": 5, "shortest_Å": 2.26, "mean_Å": 2.57}, "Ti": {"count": 5, "shortest_Å": 2.54, "mean_Å": 2.87}}, "charge_e": 0.11, "volume_Å³": 22.0, "moment_μB": 0.0, "atoms_near": "B -0.45 1.03 -1.95; B -1.01 0.58 2.23; Ti 1.25 -2.01 0.91; Ti -2.25 1.14 0.41; B -1.30 -1.02 1.99; Ti 1.81 0.25 -1.93; B -0.13 -0.43 -2.71; B 0.91 2.32 1.17; B 0.23 -0.41 2.79; B 2.83 -0.61 0.05; Ti 2.30 0.64 2.01; B 0.69 2.25 -2.08; B -0.25 3.20 0.29; B 3.17 1.01 -0.20; Ti -2.87 -1.91 0.52; B -2.81 -0.17 2.22"}, "moving_most_across_the_top": "the guest", "at_the_end": {"neighbours": {"B": {"count": 6, "shortest_Å": 2.22, "mean_Å": 2.51}, "Ti": {"count": 5, "shortest_Å": 2.58, "mean_Å": 2.86}}, "charge_e": 0.3, "volume_Å³": 18.8, "moment_μB": 0.0}, "jump_Å": 2.8, "neighbours_left_behind": 6, "other_atoms_that_moved_over_1_Å": ["B 1.8", "B 1.7", "B 1.3", "B 1.2", "Ti 1.0"], "band": [[0.0, 0.0], [0.1, 0.21], [0.2, 0.83], [0.3, 0.68], [0.3, 1.18], [0.6, 2.51], [1.0, 4.16], [2.1, 6.01], [2.7, 5.77], [2.7, 5.81], [2.8, 5.82]], "band's_warnings": ["neb_end_point"], "moved_with_spin": false, "rise_in_the_cell's_pressure_from_start_to_top_GPa": 2.44}}, {"cell": 3, "solution_energy_eV": {"r²SCAN": 4.8, "PBEsol": 4.28, "RPBE": 4.42}, "barrier_eV": {"r²SCAN": 4.43, "PBEsol": 4.61, "RPBE": 4.36}, "top_over_the_element_eV": {"r²SCAN": 9.23, "PBEsol": 8.89, "RPBE": 8.78}, "end_over_start_eV": {"r²SCAN": 4.21, "PBEsol": 4.2, "RPBE": 4.09}, "log10_of_the_hop's_rate_per_s": {"100 °C": {"r²SCAN": -47.0, "PBEsol": -49.3, "RPBE": -46.0, "spread": 3.3}, "400 °C": {"r²SCAN": -20.0, "PBEsol": -21.4, "RPBE": -19.5, "spread": 1.9}}, "in_r²SCAN": {"start's_distance_from_the_void_Å": 1.0, "at_the_start": {"neighbours": {"B": {"count": 4, "shortest_Å": 2.45, "mean_Å": 2.57}, "Ti": {"count": 6, "shortest_Å": 2.82, "mean_Å": 3.02}}, "charge_e": 0.43, "volume_Å³": 19.5, "moment_μB": 0.0, "atoms_near": "B -0.78 2.32 0.02; B -1.54 -1.27 1.61; B -1.29 -0.18 -2.22; B -0.02 0.98 -2.52; Ti -2.77 -0.49 -0.26; B 2.45 -1.17 -0.81; B 0.13 2.42 -1.48; Ti 2.13 -0.53 1.82; Ti 0.84 -1.12 -2.51; B 2.47 1.42 0.48; B 1.39 1.60 1.98; B 0.62 -2.51 1.40; B 1.85 -2.30 0.28; B -0.15 -1.47 2.61; Ti -0.56 0.72 2.89; B -2.44 1.84 -0.06; B -0.12 2.54 1.77; Ti -0.62 -3.09 -0.39; B 3.32 0.12 -0.22; Ti 2.32 1.56 -1.89; B -1.27 -1.88 -2.53; B -2.76 -0.05 2.20"}, "host_atoms_displaced_over_1_Å_at_the_start": {"B": 3, "Ti": 1}, "rise_in_the_cell's_pressure_on_insertion_GPa": 5.29, "estimated_change_at_a_relaxed_volume_eV": {"solution_energy": -0.47, "barrier": -0.4}, "at_the_top": {"neighbours": {"B": {"count": 5, "shortest_Å": 2.32, "mean_Å": 2.51}, "Ti": {"count": 5, "shortest_Å": 2.65, "mean_Å": 2.92}}, "charge_e": 0.28, "volume_Å³": 20.8, "moment_μB": 0.0, "atoms_near": "B -1.14 0.65 1.91; B 1.71 -1.04 1.28; B 2.47 -0.18 -0.10; Ti -0.95 -2.18 -1.16; Ti 1.34 0.59 -2.25; B -0.90 1.43 -2.09; Ti -2.29 1.42 -0.06; B -2.16 -0.42 -1.57; B -0.81 -0.22 -2.69; B 0.23 0.26 2.80; B 2.71 1.42 -0.47; Ti -0.73 -1.89 2.45; B -2.83 0.17 1.79; Ti 2.56 1.15 1.88; B 1.41 -0.95 2.95; B 0.98 -2.81 -1.70; B 0.95 -3.34 -0.17; B 0.33 2.61 -2.37; Ti -3.21 -1.52 0.21"}, "moving_most_across_the_top": "Ti, 2.7 Å from the guest", "at_the_end": {"neighbours": {"B": {"count": 6, "shortest_Å": 2.42, "mean_Å": 2.56}, "Ti": {"count": 5, "shortest_Å": 2.8, "mean_Å": 2.93}}, "charge_e": 0.41, "volume_Å³": 19.9, "moment_μB": 0.0}, "jump_Å": 2.48, "neighbours_left_behind": 6, "other_atoms_that_moved_over_1_Å": ["Ti 2.3"], "band": [[0.0, 0.0], [0.1, 0.17], [0.2, 0.71], [0.6, 2.12], [1.1, 3.82], [1.7, 4.53], [2.2, 4.29], [2.4, 4.07], [2.6, 3.86], [2.5, 4.05], [2.5, 4.29]], "band's_warnings": ["neb_end_point"], "moved_with_spin": false, "rise_in_the_cell's_pressure_from_start_to_top_GPa": 1.95}}], "run_times": ["a search for paths on the learned potential PET-MAD-S 1.6 (121 atoms): 5,746 s on 16 vCPUs (Intel Xeon).", "r²SCAN relaxations and elastic bands in our DFT code, for a guest in a void, 13 runs (121 atoms): 11 to 78 s each on one H100.", "searches for saddles and their ends with a learned potential, and not DFT, 8 runs (121 atoms): 17 to 80 s each on one shared H100.", "a search for paths on the learned potential PET-MAD-S 1.6, 4 runs (121 atoms): 573 to 1,772 s each on 4 vCPUs (AMD EPYC).", "searches for lower electronic states, and single points in r²SCAN, PBEsol and RPBE, in our DFT code, 9 runs (120 to 121 atoms): 25 to 75 s each on one H100.", "r²SCAN relaxation of an element's crystal in our DFT code (2 atoms): 18 s on 8 vCPUs (AMD EPYC).", "PBEsol relaxation of an element's crystal in our DFT code (2 atoms): 12 s on 8 vCPUs (AMD EPYC).", "RPBE relaxation of an element's crystal in our DFT code (2 atoms): 13 s on 8 vCPUs (AMD EPYC).", "searches for lower electronic states, and single points in r²SCAN, PBEsol and RPBE, in our DFT code, 2 runs (120 atoms): 23 to 28 s each on one H200."]}